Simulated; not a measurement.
{"formula": "Rb2Zn3AcF12", "space_group": "R-3m", "property": "electric field gradients and quadrupole couplings", "method": {"name": "r²SCAN", "program": "dft", "known_error": "In our tests on 74 crystals, none a known magnet or with a U, 83 quadrupole couplings lay typically 10% from the measured ones, but small ones can be far off, and in four salts with nearly degenerate d orbitals Fe's Mössbauer splittings were mostly 1.6 to 3 times too large."}, "notes": ["The gradients are for atoms at rest. Vzz is the tensor's principal value of largest size. A coupling is the size of eQVzz/h, for the isotope's tabulated quadrupole moment Q (Stone, IAEA, INDC(NDS)-0833, 2021). A site's number counts its element's sites in the structure's order.", "We haven't compared a gradient at Ac with measurement, so the known error doesn't cover it.", "The gradients are those of the magnetic state, whose order, uneven filling of the orbitals or slight distortion can give a site a gradient or an asymmetry that the structure's symmetry forbids. Where it makes a site's atoms differ, the largest is given. An NQR line leaves out the hyperfine field of that order, which would split it.", "The values leave out spin–orbit coupling.", "The remaining notes are on the crystal's structure and ground state.", "Without a U, r²SCAN can turn an insulating oxide or halide with moments into a metal.", "r²SCAN can give a metal moments that are too large, or that the real one lacks, and can choose the wrong order."], "caution": "Some of these results are doubtful; see the notes after them.", "values": {"sites": {"Rb": {"Vzz_1e21_V_per_m2": -0.11, "asymmetry": 0.0, "isotope": "87Rb", "quadrupole_coupling_size_MHz": 0.349, "highest_NQR_line_MHz": 0.175}, "Zn": {"Vzz_1e21_V_per_m2": -2.02, "asymmetry": 0.24, "Vzz_axis": "at 44° to its shortest bond (to F)", "isotope": "67Zn", "quadrupole_coupling_size_MHz": 5.96, "highest_NQR_line_MHz": 1.77}, "Ac": {"Vzz_1e21_V_per_m2": 31.1, "asymmetry": 0.0}, "F1": {"Vzz_1e21_V_per_m2": 8.86, "asymmetry": 0.09}, "F2": {"Vzz_1e21_V_per_m2": 9.14, "asymmetry": 0.33}}}, "structure": {"cell": {"a": 7.597, "c": 16.571}, "sites": [["Rb", "6c", 0, 0, 0.3936], ["Zn", "9d", 0.5, 0, 0.5], ["Ac", "3a", 0, 0, 0], ["F", "18h", 0.1229, 0.8771, 0.1417], ["F", "18h", 0.1501, 0.8499, 0.7177]], "relaxed_in": "r²SCAN", "starting_structure": "a calculated one from the Alexandria database"}, "ground_state": {"method": "r²SCAN", "program": "dft", "energy_above_hull_meV_per_atom": 39, "magnetic_order": "ferromagnetic", "kind_of_order_is_decided_in_this_method": false}, "notes_on_the_results": {"notes": ["At Rb, Ac, F1 and F2, a coarser mesh of k-points may change the gradient by up to a quarter, or by 0.04 × 10²¹ V/m² where it is small.", "The remaining notes are on the crystal's structure and ground state.", "The magnetic order is undecided, since a rougher run with opposed spins, which are slight within the atomic spheres, ended near or below parallel spins and wasn't followed up.", "The ground state's Fermi level lies less than 0.1 eV below a gap of about 5.8 eV, with 1 hole between them for every 18 atoms."]}, "run_times": {"this_property": ["r²SCAN single point with electric field gradients, 2 runs (18 atoms, spin-polarised): 54 s (7×7×7 k-mesh) and 74 s (9×9×9 k-mesh) on 16 vCPUs (Intel Xeon)."]}}